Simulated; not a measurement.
{"series": "Ions by the loss of H from carbosilanes, in the gas", "what_changes": "the molecule", "about": "These values are gathered from the members' own records, and the series may have further members that aren't given here. A pair of members is compared in the methods that have both. The methods disagree on it if two put it in opposite orders, each by more than any stated margin, and it's otherwise too close to tell if one is within that margin. Signs are counted likewise. A percentage is null where the mean size is within the margin. Agreement between methods doesn't show that they're right.", "quantities": [{"quantity": "the threshold at 0 K of dissociative attachment, with the electron on what is lost, in eV", "methods_and_checks": ["A threshold is the least energy that an electron has to bring for the parts at rest, with no barrier or resonance calculated, and a negative one means that the step gives out energy. Single points in PySCF, in a triple-zeta basis with diffuse functions (quadruple zeta for CCSD(T)), on ωB97X-D3(BJ) structures, with a shared spin–orbit shift and, unless the value is vertical, zero-point energy. A member may never have been made. Each ion has the lowest form that any start reached. Other isomers weren't searched for, and may lie lower. Thresholds of attachment aren't checked against measurements."], "members": [{"member": "e⁻ + SiH3Me → SiH2Me + H⁻", "ωB97M-V": 3.2, "PBE0-D3(BJ)": 3.15, "r²SCAN-D4": 3.06, "B2GP-PLYP-D3(BJ)": 3.34, "CCSD(T)": 3.21}, {"member": "e⁻ + CH2(SiH3)2 → SiH3CH2SiH2 + H⁻", "ωB97M-V": 3.16, "PBE0-D3(BJ)": 3.11, "r²SCAN-D4": 3.02, "B2GP-PLYP-D3(BJ)": 3.3, "CCSD(T)": 3.18}, {"member": "e⁻ + CH2(SiH3)2 → SiH3CHSiH3 + H⁻", "ωB97M-V": 3.44, "PBE0-D3(BJ)": 3.48, "r²SCAN-D4": 3.31, "B2GP-PLYP-D3(BJ)": 3.61, "CCSD(T)": 3.48}, {"member": "e⁻ + SiH3CH2SiH2Me → CH3SiH2CH2SiH2 + H⁻", "ωB97M-V": 3.16, "PBE0-D3(BJ)": 3.1, "r²SCAN-D4": 3.01, "B2GP-PLYP-D3(BJ)": 3.29, "CCSD(T)": 3.17}, {"member": "e⁻ + SiH3CH2SiH2Me → SiH3CH2SiHCH3 + H⁻", "ωB97M-V": 3.21, "PBE0-D3(BJ)": 3.14, "r²SCAN-D4": 3.06, "B2GP-PLYP-D3(BJ)": 3.33, "CCSD(T)": 3.22}, {"member": "e⁻ + SiH3CH2SiH2Me → SiH3CHSiH2CH3 + H⁻", "ωB97M-V": 3.44, "PBE0-D3(BJ)": 3.47, "r²SCAN-D4": 3.3, "B2GP-PLYP-D3(BJ)": 3.61, "CCSD(T)": 3.47}, {"member": "e⁻ + (CH2SiH3)2 → SiH3CH2CH2SiH2 + H⁻", "ωB97M-V": 3.19, "PBE0-D3(BJ)": 3.13, "r²SCAN-D4": 3.05, "B2GP-PLYP-D3(BJ)": 3.33, "CCSD(T)": 3.2}, {"member": "e⁻ + (CH2SiH3)2 → SiH3CHCH2SiH3 + H⁻", "ωB97M-V": 3.25, "PBE0-D3(BJ)": 3.27, "r²SCAN-D4": 3.11, "B2GP-PLYP-D3(BJ)": 3.42, "CCSD(T)": 3.31}, {"member": "e⁻ + (CH2SiH2)2 → C2H7Si2 (SMILES [CH]1[SiH2]C[SiH2]1) + H⁻", "ωB97M-V": 3.43, "PBE0-D3(BJ)": 3.47, "r²SCAN-D4": 3.31, "B2GP-PLYP-D3(BJ)": 3.6, "CCSD(T)": 3.46}, {"member": "e⁻ + (CH2SiH2)3 → C3H11Si3 (SMILES [CH]1[SiH2]C[SiH2]C[SiH2]1) + H⁻", "ωB97M-V": 3.44, "PBE0-D3(BJ)": 3.48, "r²SCAN-D4": 3.31, "B2GP-PLYP-D3(BJ)": 3.61, "CCSD(T)": 3.48}, {"member": "e⁻ + CH2(SiCl3)2 → SiCl3CHSiCl3 + H⁻", "ωB97M-V": 3.52, "PBE0-D3(BJ)": 3.55, "r²SCAN-D4": 3.37, "B2GP-PLYP-D3(BJ)": 3.68, "CCSD(T)": 3.55}, {"member": "e⁻ + (CH2SiCl2)2 → C2H3Cl4Si2 (SMILES Cl[Si]1(Cl)[CH][Si](Cl)(Cl)C1) + H⁻", "ωB97M-V": 3.48, "PBE0-D3(BJ)": 3.52, "r²SCAN-D4": 3.36, "B2GP-PLYP-D3(BJ)": 3.65, "CCSD(T)": 3.51}, {"member": "e⁻ + CH2(SiMe3)2 → (CH3)3SiCH2Si(CH2)(CH3)2 + H⁻", "ωB97M-V": 3.54, "PBE0-D3(BJ)": 3.58, "r²SCAN-D4": 3.41, "B2GP-PLYP-D3(BJ)": 3.7, "CCSD(T)": 3.57}, {"member": "e⁻ + CH2(SiMe3)2 → (CH3)3SiCHSi(CH3)3 + H⁻", "ωB97M-V": 3.43, "PBE0-D3(BJ)": 3.46, "r²SCAN-D4": 3.3, "B2GP-PLYP-D3(BJ)": 3.59, "CCSD(T)": 3.46}], "agreement": {"margin": 0.05, "all methods": {"on_each_member's_sign": {"agree": 14, "disagree": 0}, "on_each_pair's_order": {"agree": 61, "disagree": 0, "too_close_to_tell": 30}}, "PBE0-D3(BJ) against ωB97M-V": {"on_each_member's_sign": {"agree": 14, "disagree": 0}, "on_each_pair's_order": {"agree": 62, "disagree": 0, "too_close_to_tell": 29}, "mean_difference": 0.00143, "mean_absolute_difference_as_percent_of_the_mean_size": 1.3, "mean_absolute_difference_in_changes_between_members_as_percent_of_their_mean_size": 30.4}, "r²SCAN-D4 against ωB97M-V": {"on_each_member's_sign": {"agree": 14, "disagree": 0}, "on_each_pair's_order": {"agree": 61, "disagree": 0, "too_close_to_tell": 30}, "mean_difference": -0.136, "mean_absolute_difference_as_percent_of_the_mean_size": 4.1, "mean_absolute_difference_in_changes_between_members_as_percent_of_their_mean_size": 7.0}, "B2GP-PLYP-D3(BJ) against ωB97M-V": {"on_each_member's_sign": {"agree": 14, "disagree": 0}, "on_each_pair's_order": {"agree": 61, "disagree": 0, "too_close_to_tell": 30}, "mean_difference": 0.155, "mean_absolute_difference_as_percent_of_the_mean_size": 4.6, "mean_absolute_difference_in_changes_between_members_as_percent_of_their_mean_size": 11.7}, "CCSD(T) against ωB97M-V": {"on_each_member's_sign": {"agree": 14, "disagree": 0}, "on_each_pair's_order": {"agree": 62, "disagree": 0, "too_close_to_tell": 29}, "mean_difference": 0.0271, "mean_absolute_difference_as_percent_of_the_mean_size": 0.8, "mean_absolute_difference_in_changes_between_members_as_percent_of_their_mean_size": 9.7}}}, {"quantity": "the threshold at 0 K of dissociative ionisation, in eV", "methods_and_checks": ["A threshold is the least energy that an electron has to bring for the parts at rest, with no barrier or resonance calculated, and a negative one means that the step gives out energy. Single points in PySCF, in a triple-zeta basis with diffuse functions (quadruple zeta for CCSD(T)), on ωB97X-D3(BJ) structures, with a shared spin–orbit shift and, unless the value is vertical, zero-point energy. A member may never have been made. Each ion has the lowest form that any start reached. Other isomers weren't searched for, and may lie lower. The check that follows covers only the members that are marked as within it. On 16 measured thresholds of dissociative ionisation (of halomethanes, three hydrides and three carbonyls), ωB97M-V is off by a mean of 0.25 eV (2.1%), which passes the limit of 3% that was set beforehand, as do its trends."], "members": [{"member": "e⁻ + SiH3Me → SiH2Me⁺ + H + 2 e⁻", "ωB97M-V": 11.17, "PBE0-D3(BJ)": 11.16, "r²SCAN-D4": 11.25, "B2GP-PLYP-D3(BJ)": 11.13, "CCSD(T)": 11.29}, {"member": "e⁻ + CH2(SiH3)2 → SiH3CH2SiH2⁺ (rearranged) + H + 2 e⁻", "note": "SiH3CH2SiH2⁺ has 1 new Si–Si contact at a bonding distance (2.48 Å). So this value isn't comparable with an intact ion's.", "ωB97M-V": 10.44, "PBE0-D3(BJ)": 10.33, "r²SCAN-D4": 10.41, "B2GP-PLYP-D3(BJ)": 10.42, "CCSD(T)": 10.56}, {"member": "e⁻ + CH2(SiH3)2 → SiH3CHSiH3⁺ (rearranged) + H + 2 e⁻", "note": "SiH3CHSiH3⁺ has 1 stretched or broken Si–H bond (2.51 Å), 1 new Si–Si contact at a bonding distance (2.48 Å) and 1 new C–H contact at a bonding distance (1.09 Å). So this value isn't comparable with an intact ion's.", "ωB97M-V": 10.44, "PBE0-D3(BJ)": 10.33, "r²SCAN-D4": 10.41, "B2GP-PLYP-D3(BJ)": 10.42, "CCSD(T)": 10.56}, {"member": "e⁻ + SiH3CH2SiH2Me → CH3SiH2CH2SiH2⁺ (rearranged) + H + 2 e⁻", "note": "CH3SiH2CH2SiH2⁺ has 1 new Si–Si contact at a bonding distance (2.49 Å). So this value isn't comparable with an intact ion's.", "ωB97M-V": 10.09, "PBE0-D3(BJ)": 9.96, "r²SCAN-D4": 10.04, "B2GP-PLYP-D3(BJ)": 10.08, "CCSD(T)": 10.22}, {"member": "e⁻ + SiH3CH2SiH2Me → SiH3CH2SiHCH3⁺ (rearranged) + H + 2 e⁻", "note": "SiH3CH2SiHCH3⁺ has 1 new Si–Si contact at a bonding distance (2.49 Å). So this value isn't comparable with an intact ion's.", "ωB97M-V": 10.09, "PBE0-D3(BJ)": 9.96, "r²SCAN-D4": 10.04, "B2GP-PLYP-D3(BJ)": 10.08, "CCSD(T)": 10.23}, {"member": "e⁻ + SiH3CH2SiH2Me → SiH3CHSiH2CH3⁺ (rearranged) + H + 2 e⁻", "note": "SiH3CHSiH2CH3⁺ has 1 stretched or broken Si–H bond (2.52 Å), 1 new Si–Si contact at a bonding distance (2.49 Å) and 1 new C–H contact at a bonding distance (1.10 Å). So this value isn't comparable with an intact ion's.", "ωB97M-V": 10.09, "PBE0-D3(BJ)": 9.96, "r²SCAN-D4": 10.04, "B2GP-PLYP-D3(BJ)": 10.08, "CCSD(T)": 10.23}, {"member": "e⁻ + (CH2SiH3)2 → SiH3CH2CH2SiH2⁺ + H + 2 e⁻", "ωB97M-V": 10.08, "PBE0-D3(BJ)": 9.97, "r²SCAN-D4": 10.09, "B2GP-PLYP-D3(BJ)": 10.03, "CCSD(T)": 10.2}, {"member": "e⁻ + (CH2SiH3)2 → SiH3CHCH2SiH3⁺ + H + 2 e⁻", "ωB97M-V": 10.93, "PBE0-D3(BJ)": 10.91, "r²SCAN-D4": 10.93, "B2GP-PLYP-D3(BJ)": 10.87, "CCSD(T)": 11.0}, {"member": "e⁻ + (CH2SiH2)2 → C2H7Si2⁺ (from the SMILES [CH]1[SiH2]C[SiH2]1) (rearranged) + H + 2 e⁻", "note": "C2H7Si2⁺ (from the SMILES [CH]1[SiH2]C[SiH2]1) has 1 stretched or broken Si–H bond (2.45 Å) and 1 new C–H contact at a bonding distance (1.10 Å). So this value isn't comparable with an intact ion's.", "ωB97M-V": 10.63, "PBE0-D3(BJ)": 10.58, "r²SCAN-D4": 10.63, "B2GP-PLYP-D3(BJ)": 10.59, "CCSD(T)": 10.74}, {"member": "e⁻ + (CH2SiH2)3 → C3H11Si3⁺ (from the SMILES [CH]1[SiH2]C[SiH2]C[SiH2]1) (rearranged) + H + 2 e⁻", "note": "C3H11Si3⁺ (from the SMILES [CH]1[SiH2]C[SiH2]C[SiH2]1) has 1 stretched or broken Si–H bond (2.44 Å), 1 new C–H contact at a bonding distance (1.10 Å) and 1 new Si–Si contact at a bonding distance (2.46 Å). So this value isn't comparable with an intact ion's.", "ωB97M-V": 9.98, "PBE0-D3(BJ)": 9.85, "r²SCAN-D4": 9.95, "B2GP-PLYP-D3(BJ)": 9.98, "CCSD(T)": 10.12}, {"member": "e⁻ + CH2(SiCl3)2 → SiCl3CHSiCl3⁺ (rearranged) + H + 2 e⁻", "note": "SiCl3CHSiCl3⁺ has 1 new C–Cl contact at a bonding distance (1.90 Å). So this value isn't comparable with an intact ion's.", "ωB97M-V": 12.95, "PBE0-D3(BJ)": 12.85, "r²SCAN-D4": 12.87, "B2GP-PLYP-D3(BJ)": 12.93, "CCSD(T)": 13.02}, {"member": "e⁻ + (CH2SiCl2)2 → C2H3Cl4Si2⁺ (from the SMILES Cl[Si]1(Cl)[CH][Si](Cl)(Cl)C1) + H + 2 e⁻", "ωB97M-V": 12.55, "PBE0-D3(BJ)": 12.51, "r²SCAN-D4": 12.49, "B2GP-PLYP-D3(BJ)": 12.56, "CCSD(T)": 12.61}, {"member": "e⁻ + CH2(SiMe3)2 → (CH3)3SiCH2Si(CH2)(CH3)2⁺ (rearranged) + H + 2 e⁻", "note": "(CH3)3SiCH2Si(CH2)(CH3)2⁺ has 1 stretched or broken Si–C bond (2.95 Å) and 1 new C–C contact at a bonding distance (1.53 Å). So this value isn't comparable with an intact ion's.", "ωB97M-V": 10.06, "PBE0-D3(BJ)": 9.91, "r²SCAN-D4": 10.01, "B2GP-PLYP-D3(BJ)": 10.03, "CCSD(T)": 10.22}, {"member": "e⁻ + CH2(SiMe3)2 → (CH3)3SiCHSi(CH3)3⁺ (rearranged) + H + 2 e⁻", "note": "(CH3)3SiCHSi(CH3)3⁺ has 1 stretched or broken Si–C bond (2.92 Å), 1 new Si–Si contact at a bonding distance (2.54 Å), 1 new Si–C contact at a bonding distance (2.10 Å) and 1 new C–C contact at a bonding distance (1.54 Å). So this value isn't comparable with an intact ion's.", "ωB97M-V": 10.16, "PBE0-D3(BJ)": 9.98, "r²SCAN-D4": 10.12, "B2GP-PLYP-D3(BJ)": 10.18, "CCSD(T)": 10.35}], "agreement": {"margin": 0.05, "all methods": {"on_each_member's_sign": {"agree": 14, "disagree": 0}, "on_each_pair's_order": {"agree": 74, "disagree": 0, "too_close_to_tell": 17}}, "PBE0-D3(BJ) against ωB97M-V": {"on_each_member's_sign": {"agree": 14, "disagree": 0}, "on_each_pair's_order": {"agree": 76, "disagree": 0, "too_close_to_tell": 15}, "mean_difference": -0.1, "mean_absolute_difference_as_percent_of_the_mean_size": 0.9, "mean_absolute_difference_in_changes_between_members_as_percent_of_their_mean_size": 6.1}, "r²SCAN-D4 against ωB97M-V": {"on_each_member's_sign": {"agree": 14, "disagree": 0}, "on_each_pair's_order": {"agree": 79, "disagree": 0, "too_close_to_tell": 12}, "mean_difference": -0.0271, "mean_absolute_difference_as_percent_of_the_mean_size": 0.4, "mean_absolute_difference_in_changes_between_members_as_percent_of_their_mean_size": 4.5}, "B2GP-PLYP-D3(BJ) against ωB97M-V": {"on_each_member's_sign": {"agree": 14, "disagree": 0}, "on_each_pair's_order": {"agree": 78, "disagree": 0, "too_close_to_tell": 13}, "mean_difference": -0.02, "mean_absolute_difference_as_percent_of_the_mean_size": 0.2, "mean_absolute_difference_in_changes_between_members_as_percent_of_their_mean_size": 2.8}, "CCSD(T) against ωB97M-V": {"on_each_member's_sign": {"agree": 14, "disagree": 0}, "on_each_pair's_order": {"agree": 80, "disagree": 0, "too_close_to_tell": 11}, "mean_difference": 0.121, "mean_absolute_difference_as_percent_of_the_mean_size": 1.1, "mean_absolute_difference_in_changes_between_members_as_percent_of_their_mean_size": 4.3}}}, {"quantity": "the threshold at 0 K of dissociative attachment, with the electron on what remains, in eV", "methods_and_checks": ["A threshold is the least energy that an electron has to bring for the parts at rest, with no barrier or resonance calculated, and a negative one means that the step gives out energy. Single points in PySCF, in a triple-zeta basis with diffuse functions (quadruple zeta for CCSD(T)), on ωB97X-D3(BJ) structures, with a shared spin–orbit shift and, unless the value is vertical, zero-point energy. A member may never have been made. Each ion has the lowest form that any start reached. Other isomers weren't searched for, and may lie lower. Thresholds of attachment aren't checked against measurements."], "members": [{"member": "e⁻ + SiH3Me → SiH2Me⁻ + H", "ωB97M-V": 2.79, "PBE0-D3(BJ)": 2.72, "r²SCAN-D4": 2.77, "B2GP-PLYP-D3(BJ)": 2.86, "CCSD(T)": 2.81}, {"member": "e⁻ + CH2(SiH3)2 → SiH3CH2SiH2⁻ + H", "ωB97M-V": 2.42, "PBE0-D3(BJ)": 2.35, "r²SCAN-D4": 2.39, "B2GP-PLYP-D3(BJ)": 2.51, "CCSD(T)": 2.46}, {"member": "e⁻ + CH2(SiH3)2 → SiH3CHSiH3⁻ + H", "ωB97M-V": 2.35, "PBE0-D3(BJ)": 2.33, "r²SCAN-D4": 2.29, "B2GP-PLYP-D3(BJ)": 2.39, "CCSD(T)": 2.35}, {"member": "e⁻ + SiH3CH2SiH2Me → CH3SiH2CH2SiH2⁻ + H", "ωB97M-V": 2.45, "PBE0-D3(BJ)": 2.38, "r²SCAN-D4": 2.43, "B2GP-PLYP-D3(BJ)": 2.54, "CCSD(T)": 2.48}, {"member": "e⁻ + SiH3CH2SiH2Me → SiH3CH2SiHCH3⁻ + H", "ωB97M-V": 2.67, "PBE0-D3(BJ)": 2.61, "r²SCAN-D4": 2.65, "B2GP-PLYP-D3(BJ)": 2.74, "CCSD(T)": 2.68}, {"member": "e⁻ + SiH3CH2SiH2Me → SiH3CHSiH2CH3⁻ + H", "ωB97M-V": 2.4, "PBE0-D3(BJ)": 2.38, "r²SCAN-D4": 2.34, "B2GP-PLYP-D3(BJ)": 2.41, "CCSD(T)": 2.37}, {"member": "e⁻ + (CH2SiH3)2 → SiH3CH2CH2SiH2⁻ + H", "ωB97M-V": 2.48, "PBE0-D3(BJ)": 2.41, "r²SCAN-D4": 2.43, "B2GP-PLYP-D3(BJ)": 2.56, "CCSD(T)": 2.5}, {"member": "e⁻ + (CH2SiH3)2 → SiH3CHCH2SiH3⁻ + H", "ωB97M-V": 2.97, "PBE0-D3(BJ)": 2.92, "r²SCAN-D4": 2.89, "B2GP-PLYP-D3(BJ)": 3.0, "CCSD(T)": 2.98}, {"member": "e⁻ + (CH2SiH2)2 → C2H7Si2⁻ (from the SMILES [CH]1[SiH2]C[SiH2]1) + H", "ωB97M-V": 2.39, "PBE0-D3(BJ)": 2.35, "r²SCAN-D4": 2.32, "B2GP-PLYP-D3(BJ)": 2.38, "CCSD(T)": 2.34}, {"member": "e⁻ + (CH2SiH2)3 → C3H11Si3⁻ (from the SMILES [CH]1[SiH2]C[SiH2]C[SiH2]1) + H", "ωB97M-V": 2.32, "PBE0-D3(BJ)": 2.31, "r²SCAN-D4": 2.25, "B2GP-PLYP-D3(BJ)": 2.33, "CCSD(T)": 2.29}, {"member": "e⁻ + CH2(SiCl3)2 → SiCl3CHSiCl3⁻ + H", "ωB97M-V": 0.79, "PBE0-D3(BJ)": 0.77, "r²SCAN-D4": 0.75, "B2GP-PLYP-D3(BJ)": 0.76, "CCSD(T)": 0.78}, {"member": "e⁻ + (CH2SiCl2)2 → C2H3Cl4Si2⁻ (from the SMILES Cl[Si]1(Cl)[CH][Si](Cl)(Cl)C1) + H", "ωB97M-V": 0.97, "PBE0-D3(BJ)": 0.94, "r²SCAN-D4": 0.94, "B2GP-PLYP-D3(BJ)": 0.94, "CCSD(T)": 0.92}, {"member": "e⁻ + CH2(SiMe3)2 → (CH3)3SiCH2Si(CH2)(CH3)2⁻ + H", "ωB97M-V": 3.22, "PBE0-D3(BJ)": 3.24, "r²SCAN-D4": 3.2, "B2GP-PLYP-D3(BJ)": 3.23, "CCSD(T)": 3.17}, {"member": "e⁻ + CH2(SiMe3)2 → (CH3)3SiCHSi(CH3)3⁻ + H", "ωB97M-V": 2.66, "PBE0-D3(BJ)": 2.67, "r²SCAN-D4": 2.62, "B2GP-PLYP-D3(BJ)": 2.63, "CCSD(T)": 2.58}], "agreement": {"margin": 0.05, "all methods": {"on_each_member's_sign": {"agree": 14, "disagree": 0}, "on_each_pair's_order": {"agree": 73, "disagree": 1, "too_close_to_tell": 17}}, "PBE0-D3(BJ) against ωB97M-V": {"on_each_member's_sign": {"agree": 14, "disagree": 0}, "on_each_pair's_order": {"agree": 74, "disagree": 0, "too_close_to_tell": 17}, "mean_difference": -0.0357, "mean_absolute_difference_as_percent_of_the_mean_size": 1.7, "mean_absolute_difference_in_changes_between_members_as_percent_of_their_mean_size": 5.3}, "r²SCAN-D4 against ωB97M-V": {"on_each_member's_sign": {"agree": 14, "disagree": 0}, "on_each_pair's_order": {"agree": 80, "disagree": 0, "too_close_to_tell": 11}, "mean_difference": -0.0436, "mean_absolute_difference_as_percent_of_the_mean_size": 1.9, "mean_absolute_difference_in_changes_between_members_as_percent_of_their_mean_size": 3.7}, "B2GP-PLYP-D3(BJ) against ωB97M-V": {"on_each_member's_sign": {"agree": 14, "disagree": 0}, "on_each_pair's_order": {"agree": 79, "disagree": 0, "too_close_to_tell": 12}, "mean_difference": 0.0286, "mean_absolute_difference_as_percent_of_the_mean_size": 1.8, "mean_absolute_difference_in_changes_between_members_as_percent_of_their_mean_size": 7.8}, "CCSD(T) against ωB97M-V": {"on_each_member's_sign": {"agree": 14, "disagree": 0}, "on_each_pair's_order": {"agree": 79, "disagree": 0, "too_close_to_tell": 12}, "mean_difference": -0.0121, "mean_absolute_difference_as_percent_of_the_mean_size": 1.3, "mean_absolute_difference_in_changes_between_members_as_percent_of_their_mean_size": 6.3}}}]}